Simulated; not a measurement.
{"formula": "CaMnSbO6", "space_group": "P-31c", "property": "lattice thermal conductivity", "of": {"temperature_K": 300}, "method": {"name": "the phonons' Boltzmann equation with three-phonon, four-phonon and isotope scattering but none by electrons or spins, and wave-like tunnelling between branches, on forces from r²SCAN+U", "program": "The DFT code, phono3py 4.13 and FourPhonon 1.3, with our own scripts for the force constants", "known_error": "In our test on six metals, against the lattice's part in published calculations that have the electrons' scattering, three came within 15% and three were about 2 to 4 times too high, and four carbides and nitrides that we checked for their high values were 4 to 9 times too high."}, "notes": ["The crystal is taken as perfectly ordered, and any mixing of its elements on one kind of site, as in a solid solution, would usually lower the conductivity, and greatly if their masses differ widely.", "The conductivity is a mean over directions, for the perfect lattice as it is at 0 K, whether or not that survives to this temperature.", "The force constants were fitted to the forces in 78 randomly displaced supercells, without the long-range forces of Born charges, which need a gap.", "The forces are those of the ferromagnetic state that was calculated, at 0 K. Heat that the spins carry is left out, and so is their scattering of phonons. That scattering would lower the lattice's part, above all where the spins are disordered.", "The strongest bonds set the cubic forces' share, which says little of a loosely held atom.", "The carriers' medians are weighted by the heat that each mode carries, and that of the free path needn't be the product of the other two. These medians follow whichever modes still carry the heat, so more scattering can raise them.", "The carriers' speed along a direction is only its part that way, and the figures that name no direction are of the mean.", "Branches are counted from the lowest at each wavevector.", "The phonons' mesh has 405 wavevectors, and a listed mode's share of the heat is that of all its equivalent wavevectors together. The modes nearest Γ also stand for the longer waves that the mesh misses, so their shares, and those of the lowest frequencies, depend on the mesh.", "Tunnelling between branches is in the conductivity, and is left out of the shares of the heat and of the medians.", "The heat capacity and the diffusivity too are the vibrations' alone.", "The supercells' electrons are smeared by 0.2 eV, which weakens any anomaly that comes from the Fermi surface.", "Wavevectors q are in the reciprocal axes of the conventional cell.", "The values leave out spin–orbit coupling.", "The remaining notes are on the crystal's structure and ground state.", "r²SCAN+U can choose the wrong magnetic order, or give one to a crystal that really has none."], "caution": "Some of these results are doubtful; see the notes after them.", "values": {"conductivity_W_per_m_K": 5.0, "conductivity_by_axis_W_per_m_K": {"a": 6.2, "b": 6.2, "c": 2.5}, "isotopically_pure_conductivity_W_per_m_K": 5.0, "conductivity_in_100_nm_grains_W_per_m_K": 3.6, "conductivity_by_axis_within_one_100_nm_grain_W_per_m_K": {"a": 4.4, "b": 4.4, "c": 1.9}, "frequency_below_which_heat_is_carried_in_100_nm_grains_cm-1": {"50%": 82, "90%": 168}, "percent_of_heat_by_the_lowest_three_branches_in_100_nm_grains": 48, "lattice_thermal_diffusivity_mm2_per_s": 2.0, "isochoric_heat_capacity_MJ_per_m3_K": 2.52, "heat_carriers": {"median_free_path_nm": 26, "median_speed_km_per_s": 2.9, "median_lifetime_ps": 7.8, "percent_of_heat_capacity_that_carries_half_the_heat": 0.99}, "heat_carriers_along_the_best_direction": {"median_speed_km_per_s": 2.5, "median_lifetime_ps": 7.6, "percent_of_heat_capacity_that_carries_half_the_heat": 0.59}, "heat_carriers_along_the_worst_direction": {"median_speed_km_per_s": 1.9, "median_lifetime_ps": 11, "percent_of_heat_capacity_that_carries_half_the_heat": 0.44}, "frequency_below_which_heat_is_carried_cm-1": {"50%": 66, "90%": 148}, "percent_of_heat_by_frequency_cm-1": {"0 to 50": 21, "50 to 75": 33, "75 to 100": 16, "100 to 125": 11, "125 to 150": 9, "150 to 175": 3, "175 to 200": 1, "200 to 225": 1, "over 225": 4}, "percent_of_heat_by_branch": {"1": 17, "2": 14, "3": 28, "4": 4, "5": 14, "6": 10, "7 to 54": 14}, "modes_that_carry_the_most_heat": [{"branch": 3, "at": "q = (1/9, 0, 0)", "equivalent_wavevectors": 6, "frequency_cm-1": 58, "speed_km_per_s": 6.7, "lifetime_ps": 26, "percent_of_heat": 12.9}, {"branch": 3, "at": "q = (1/9, 0, 1/5)", "equivalent_wavevectors": 12, "frequency_cm-1": 66, "speed_km_per_s": 5.9, "lifetime_ps": 13, "percent_of_heat": 8.2}, {"branch": 2, "at": "q = (1/9, 0, 1/5)", "equivalent_wavevectors": 12, "frequency_cm-1": 35, "speed_km_per_s": 3.3, "lifetime_ps": 15, "percent_of_heat": 3.0}, {"branch": 1, "at": "q = (1/9, 0, 0)", "equivalent_wavevectors": 6, "frequency_cm-1": 25, "speed_km_per_s": 2.8, "lifetime_ps": 34, "percent_of_heat": 3.0}, {"branch": 1, "at": "q = (1/9, 0, 1/5)", "equivalent_wavevectors": 12, "frequency_cm-1": 31, "speed_km_per_s": 2.7, "lifetime_ps": 21, "percent_of_heat": 2.8}, {"branch": 3, "at": "q = (0, 0, 1/5)", "equivalent_wavevectors": 2, "frequency_cm-1": 32, "speed_km_per_s": 4.6, "lifetime_ps": 33, "percent_of_heat": 2.1}, {"branch": 5, "at": "q = (1/9, 1/9, 0)", "equivalent_wavevectors": 6, "frequency_cm-1": 97, "speed_km_per_s": 6.0, "lifetime_ps": 7.6, "percent_of_heat": 2.1}, {"branch": 1, "at": "q = (1/9, 0, 2/5)", "equivalent_wavevectors": 12, "frequency_cm-1": 44, "speed_km_per_s": 2.5, "lifetime_ps": 21, "percent_of_heat": 1.9}], "heat_capacity_weighted_anharmonic_linewidth_percent_of_frequency": 1.7, "cubic_forces_at_classical_thermal_displacements_percent_of_harmonic": 19, "four_phonon_percent_of_heat_carrying_phonons_scattering": 4, "tunnelling_percent_of_conductivity": 5}, "structure": {"cell": {"a": 5.114, "c": 9.931}, "sites": [["Ca", "2b", 0, 0, 0], ["Mn", "2c", "1/3", "2/3", 0.25], ["Sb", "2d", "2/3", "1/3", 0.25], ["O", "12i", 0.0134, 0.3758, 0.1432]], "relaxed_in": "r²SCAN+U (U = 1.7 eV on Mn)", "starting_structure": "a calculated one from the Alexandria database"}, "ground_state": {"method": "r²SCAN+U", "program": "dft", "energy_above_hull_meV_per_atom": 130, "magnetic_order": "ferromagnetic"}, "notes_on_the_results": {"notes": ["In r²SCAN+U the crystal has no gap, or one of under 0.1 eV. Heat that electrons carry, which is most of a good metal's, is left out, and so is their scattering of phonons. In our test, InAs, InSb and black phosphorus, whose calculated gaps are under 0.1 eV, came within 13% of their measured conductivities. Cu, TiC and θ-TaN came within 15% of the lattice's part in published calculations that have that scattering, but W was 4 times as high. Al was about 2 to 3.5 times as high as published even without it. TiN, HfN, TaC and NbC, which were checked for their high values, were 4 to 9 times as high as published lattice parts.", "The conductivity would be 4% higher without four-phonon scattering, and unchanged in the relaxation-time approximation.", "Our own correction for the longest sound waves, which phono3py's mesh samples poorly, gives 14% of the conductivity.", "The grains' walls are taken to scatter every phonon. The conductivity in grains includes 0.24 W/(m K) of tunnelling, which was calculated again with the walls' scattering added to the modes' widths. The values by axis within one grain include tunnelling.", "Tunnelling isn't calculated again for the mean values without four-phonon scattering and with one isotope of each element, but is held at 0.24 W/(m K).", "By the fitted force constants, the lowest optical mode at Γ is 73 cm⁻¹, moving the atoms mostly perpendicular to c, with 51% of its kinetic energy on Sb, 29% on O and 20% on Mn; and the lowest mode of the waves that double the cell, at A, is 50 cm⁻¹, moving the atoms mostly perpendicular to c, with 44% of its kinetic energy on Sb, 30% on O and 18% on Mn. A mode can be low because its atoms are heavy, so these shares needn't show which atom is held most loosely.", "A separate calculation of its harmonic spectrum, by frozen waves, found no imaginary mode at its own wavevectors.", "The remaining notes are on the crystal's structure and ground state.", "The crystal comes out as a metal with its U, which suits insulators: a U favours moments, and an order of charges or orbitals that would open a gap can be missed."]}, "run_times": {"this_property": ["Drawing of randomly displaced supercells: 2 s on 4 vCPUs (Intel Xeon).", "r²SCAN+U single point, 82 runs (spin-polarised): from 33 s (54 atoms, 30 k-points) to 3.9 min (90 atoms, 30 k-points) on 16 vCPUs, summing to 2.3 h.", "phono3py and FourPhonon, phonon Boltzmann transport with three-phonon scattering and randomly sampled four-phonon processes, after a fit of force constants to given forces (18 atoms, 405 three-phonon q-points): 3.8 min on 16 vCPUs (Intel Xeon).", "Together these used 38 vCPU-hours."]}}